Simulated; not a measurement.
{"formula": "Tl3Bi2PuSe6", "space_group": "C2/m", "property": "refractive index and optical absorption", "method": {"name": "r²SCAN+rVV10 by independent particles, moved to HSE06's gap, without excitons, local fields, phonons or spin–orbit coupling", "program": "dft", "known_error": "In our test on PbTe, whose gap spin–orbit coupling nearly closes, this method falsely made it a solar cell of 28% efficiency."}, "notes": ["Spin–orbit coupling, which is left out, splits a partly filled f shell, and may change the gap and this spectrum markedly.", "The onsets share the error of HSE06's gap. We have no test on such magnets, and in our tests on four magnetic dioxides of actinides HSE06 missed the measured gap by 0.3 eV on average.", "The remaining notes are on the crystal's structure and ground state.", "A partly filled 5f shell has several states in r²SCAN, and a calculation can end in one that is up to 0.1 eV per atom above the lowest, with another gap and another ranking of the magnetic orders.", "r²SCAN puts the filled 5f levels of plutonium too high and the empty ones too low, so the real gap may be much wider than r²SCAN's.", "The ground state's band edges weren't searched for again with spin–orbit coupling, so its gap with that may be too wide. The ground state's two gaps alone don't show whether spin–orbit coupling has inverted the bands.", "With spin–orbit coupling a gap in r²SCAN+rVV10 is usually too narrow, unless the bands are inverted, so it needn't be nearer the real one than the gap without.", "r²SCAN+rVV10 can choose the wrong magnetic order, or give one to a crystal that really has none."], "caution": "Some of these results are doubtful; see the notes after them.", "structure": {"cell": {"a": 7.385, "b": 12.749, "c": 7.956, "beta": 108.03}, "sites": [["Tl", "2a", 0, 0, 0], ["Tl", "4g", 0, 0.3334, 0], ["Bi", "4h", 0, 0.1668, 0.5], ["Pu", "2d", 0, 0.5, 0.5], ["Se", "4i", 0.2391, 0, 0.7155], ["Se", "8j", 0.2376, 0.3346, 0.7146]], "relaxed_in": "r²SCAN+rVV10", "starting_structure": "a calculated one from the Alexandria database"}, "values": {"refractive_index_at_long_wavelengths": 3.27, "electronic_permittivity": 10.7, "refractive_index_at_589_nm": 3.85, "refractive_index_at_589_nm_by_polarisation": {"along b": 3.83, "along a": 3.83, "perpendicular to the ab plane": 3.89}, "birefringence_at_long_wavelengths": 0.027, "birefringence_at_589_nm": 0.063, "abbe_number": null, "onset_of_direct_absorption_at_1_per_μm_eV": 2.02, "onset_above_band_gap_eV": 0.82, "onset_of_direct_absorption_at_10_per_μm_eV": 2.56, "direct_absorption_at_589_nm_per_μm": 1.8, "efficiency_of_an_ideal_solar_cell_0.5_μm_thick_by_direct_absorption_percent": 10.8}, "ground_state": {"method": "r²SCAN+rVV10", "program": "dft", "energy_above_hull_meV_per_atom": 2, "magnetic_order": "antiferromagnetic", "kind_of_order_is_decided_in_this_method": false}, "notes_on_the_results": {"notes": ["Spin–orbit coupling takes much of r²SCAN+rVV10's gap, so this spectrum, which lacks it, may be far from the real one.", "Every transition is moved up by 0.83 eV, which makes the least direct gap 1.64 eV, as in HSE06. The band gap in HSE06 is 1.19 eV, and without phonons nothing is absorbed between the two.", "The transition across r²SCAN+rVV10's least direct gap is forbidden or nearly so: its Kane energy 2|p|²/m is under 0.01 eV. The first transition at that point whose mean Kane energy is 1 eV or more lies 1.18 eV higher.", "Direct absorption that is under 1 per μm, but can still matter in a thick piece, begins at the least direct gap of 1.64 eV.", "The polarisations' onsets lie close together: their spread, from where one reaches 1 per μm to where all do, is 0.03 eV.", "Up to 9 eV, the mean ε₂, smoothed by 0.1 eV, has a peak of 26 at 4.0 eV.", "Light of 589 nm lies above the direct gap, so the index there is the real part of a complex one, which we haven't tested and which can change fast with the wavelength. The mean index rises by 0.7526 from 656 to 486 nm, for an Abbe number of 3.8, which doesn't count, since the crystal absorbs at or near those wavelengths.", "Sunlight (AM1.5G) offers 40.4 mA/cm² above the band gap of 1.19 eV, of which a film 500 nm thick on a mirror, with no reflection at its front, absorbs 13.6 by direct transitions. With only the radiative loss of a perfect absorber with that gap, a film's efficiency would be 10.8%. With so indirect a gap a real film also absorbs with a phonon's help, as silicon does, and could be far more efficient. That is as uncertain as the absorption near the edge.", "The shift exceeds the gap that it corrects, so the strength of the absorption near the edge is uncertain. Where that absorption is strong, the index is uncertain too, even at long wavelengths. In a magnet one shift for all transitions is crude, and those within an ion's own shell, which colour many such crystals, are missing. With Tl, Bi and Pu, spin–orbit coupling could lower the edge by anything from almost nothing to about 1.2 eV, and no value from this spectrum is corrected for that. If p, d or f levels of Tl, Bi and Pu form a band edge, spin–orbit coupling mixes them, which can brighten a weak or forbidden transition, though not one that parity forbids. r²SCAN+rVV10 misplaces the f levels of Pu, so the transitions from or to them are unreliable.", "The remaining notes are on the crystal's structure and ground state.", "The ground state's moments on plutonium are the spins alone, without the orbital moments that spin–orbit coupling brings. The real moments on plutonium, and their order, may be quite different, or they may vanish.", "The magnetic order is undecided, since the lowest states are too close to rank with confidence. The spins lie 7.4 Å or more apart and hardly couple, so they would be paramagnetic at all but the lowest temperatures."]}, "run_times": {"this_property": ["HSE06 single point with band energies, 2 runs (24 atoms, 12 k-points, bands at 7 k-points, spin-polarised): 20 to 21 min each on 32 vCPUs (Intel Xeon).", "PBEsol+U single point, 2 runs (24 atoms, 4 k-points, spin-polarised): 51 to 81 s each on 4 vCPUs (Intel Xeon).", "PBEsol+U search for the lowest filling of the orbitals (24 atoms, 4 k-points, spin-polarised, light settings): 3.5 min on 4 vCPUs (Intel Xeon).", "r²SCAN+rVV10 single point with independent-particle optics, 2 runs (24 atoms, 64 k-points, spin-polarised): 6.5 min (1 k-point for the optics, 62 empty bands) and 4.1 h (149 empty bands, k·p interpolation between the k-points) on 16 vCPUs (Intel Xeon).", "Together these used 89 vCPU-hours."]}}